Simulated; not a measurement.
{"formula": "Sr2Zn3Ga", "space_group": "Fmmm", "property": "electric field gradients and quadrupole couplings", "method": {"name": "r²SCAN", "program": "dft", "known_error": "In our tests on 74 crystals, 83 quadrupole couplings of various elements lay typically 10% from the measured ones, and within 25% four times in five, though small ones can be far off."}, "notes": ["The gradients are for atoms at rest. Vzz is the tensor's principal value of largest size. A coupling is the size of eQVzz/h, for the isotope's tabulated quadrupole moment Q (Stone, IAEA, INDC(NDS)-0833, 2021). A site's number counts its element's sites in the structure's order."], "caution": "Some of these results are doubtful; see the notes after them.", "values": {"sites": {"Sr1": {"Vzz_1e21_V_per_m2": -1.7, "asymmetry": 0.67, "isotope": "87Sr", "quadrupole_coupling_size_MHz": 12.6, "highest_NQR_line_MHz": 2.01}, "Sr2": {"Vzz_1e21_V_per_m2": 1.42, "asymmetry": 0.49, "isotope": "87Sr", "quadrupole_coupling_size_MHz": 10.4, "highest_NQR_line_MHz": 1.71}, "Zn1": {"Vzz_1e21_V_per_m2": 8.61, "asymmetry": 0.18, "isotope": "67Zn", "quadrupole_coupling_size_MHz": 25.4, "highest_NQR_line_MHz": 7.57}, "Zn2": {"Vzz_1e21_V_per_m2": 7.18, "asymmetry": 0.29, "isotope": "67Zn", "quadrupole_coupling_size_MHz": 21.2, "highest_NQR_line_MHz": 6.25}, "Ga": {"Vzz_1e21_V_per_m2": 5.03, "asymmetry": 0.18, "Vzz_axis": "along a", "isotope": "69Ga", "quadrupole_coupling_size_MHz": 20.8, "highest_NQR_line_MHz": 10.4}}}, "structure": {"cell": {"a": 8.615, "b": 8.977, "c": 15.55}, "sites": [["Sr", "8f", 0.25, 0.25, 0.25], ["Sr", "8g", 0.2408, 0, 0], ["Zn", "8i", 0, 0, 0.1684], ["Zn", "16m", 0, 0.2454, 0.4165], ["Ga", "8i", 0, 0, 0.3352]], "relaxed_in": "r²SCAN", "starting_structure": "a calculated one from the Alexandria database"}, "ground_state": {"method": "r²SCAN", "program": "dft", "energy_above_hull_meV_per_atom": 5, "magnetic_order": "none"}, "notes_on_the_results": {"notes": ["By Löwdin's projections, Ga's p orbital along the axis of Vzz holds 0.98 electrons, and the two across it 1.05 each on average. These counts move charge from anions to cations, so they compare only between sites with like neighbours, and to about 0.03 electron. In our tests an imbalance of under 0.2 electron followed the gradient poorly.", "At Sr1, Sr2, Zn1 and Zn2, a coarser mesh of k-points may change the gradient by up to a quarter, or by 0.04 × 10²¹ V/m² where it is small.", "The remaining notes are on the crystal's structure and ground state.", "Another structure of this formula, one built by analogy with a form of Ca₂Zn₃Ga, in space group Cm, lies 5 meV per atom below the crystal."]}, "run_times": {"this_property": ["r²SCAN single point with electric field gradients, 2 runs (12 atoms): 13 s (288 k-points) and 24 s (600 k-points) on 16 vCPUs (AMD EPYC).", "r²SCAN single point (12 atoms, 288 k-points): 17 s on 16 vCPUs (AMD EPYC).", "Together these used 14 vCPU-minutes."]}}